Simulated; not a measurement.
{"step": "CH3NH2* → CH3NH* + H*", "face": "Co(0001)", "about": "Part of a network of reactions for the thermal atomic layer deposition of Co on itself. The slab was cut from the crystal at rev-vdW-DF2's lattice (a = 2.478, c = 4.003 Å), and is 6.0 Å thick, with its lowest 50% of atoms held. It's a magnet in rev-vdW-DF2, with up to 1.7 μB on an atom, and the learned potentials that proposed its structures take no spin. In rev-vdW-DF2's tests of this slab with Cl, CO and an adatom, a finer k-mesh than the energies' moved an energy of adsorption by up to 0.02 eV (1.2%), a wider cell (where the site was the same) by 0.01 eV (0.7%), and more held layers by 0.02 eV (0.9%), where the percentages are of those energies' mean size. r²SCAN+rVV10 makes the clean slab a stronger magnet than rev-vdW-DF2 does (1.80 μB an atom against 1.67), and can stand apart on it: counted from CH₄ and H₂, it puts a C atom 0.67 eV higher, against at most 0.13 on the pure metals without spin.", "method": "Plane-wave PAW DFT in our DFT code. rev-vdW-DF2 made the structures and vibrations, from starts that learned potentials proposed, and r²SCAN+rVV10, optB88-vdW and RPBE are single points on those structures. optB88-vdW is close kin to rev-vdW-DF2, so their agreement shows little, and RPBE has no dispersion, so it binds large fragments too weakly. A star marks what is adsorbed. Each fragment is alone in its cell on a clean face, where a film that grows is crowded and rough. Energies are electronic, with no zero-point energy unless they say so. The slab is Co64, with its lowest 32 atoms held, in a cell of 0.85 nm² by 22.5 Å, with a dipole correction. Its k-mesh is 2×2 shifted for structures and 3×3 shifted for energies, which are extrapolated from a Gaussian smearing of 0.2 eV. Each energy had a search for lower electronic states. rev-vdW-DF2's also tested for a magnet, and the other methods have spin only where it found one. Wavenumbers are with the slab held still, so by the reduced mass the stretch of a bond to one of its atoms is too low, by up to about half where that atom is much the lighter. Reactants and products are each at their lowest found, and apart, from runs that aren't among those timed here. Free molecules and solids were relaxed in rev-vdW-DF2 too, in cells and meshes of their own, and each method has one cutoff for them and the slab. Atoms count as bonded within 1.22 times the sum of their covalent radii plus 0.1 Å, and hollows of different stacking aren't told apart.", "search": "The learned potential PET-MAD began 18 scans and 40 guesses with the bonds half made, and refined the lowest, which it also tried at 24 other places. Another learned potential climbed from 32 copies of the lowest tops. DFT tried 3 of the lowest paths, and a lower one may exist. Moves between sites and conformers are taken to be faster than the step. One calculator jumped between all these structures, which is the likely cause of any warning on its trajectory's energy.", "known_errors": ["Against 15 barriers of small molecules on Ru, Rh, Ir and NiAl, derived from measurements (three are those of functionals that match molecular beams, one of them RPBE), the mean absolute error was 0.41 eV (46% of the mean size) in rev-vdW-DF2, 0.50 (55%) in r²SCAN+rVV10, 0.35 (39%) in optB88-vdW and 0.16 (18%) in RPBE. On average rev-vdW-DF2 put the 7 from the gas 0.56 eV (77%) too low, the 5 splittings on the surface 0.29 eV (31%) too low and the 3 recombinations 0.28 eV (22%) too high. In rev-vdW-DF2, 29 differences between them of over 0.2 eV (0.87 on average) were 58% off, and 86% had the right sign. So rev-vdW-DF2 missed our pass mark (0.2 eV and 25%, with differences under 50% off and 85% right in sign). RPBE met it. Trends between faces are barely tested. No measured case had a halogen, a precursor or a large ligand, or was on Mo or a silicide.", "A random 162 steps were searched again on PET-MAD alone, about three times as hard and from another seed. In rev-vdW-DF2 its top was over 0.1 eV lower (about 14% of a typical barrier) in 24, and that much higher in 11. Only 10 of the lower ones were converged saddles that lead to the products, and those were at most 0.5 eV lower.", "As a test of the program alone, VASP made r²SCAN+rVV10 single points on the same structures for 1099 steps of smaller fragments without spin. Its barriers differed from our DFT code's by a mean 0.004 eV (0.6% of their mean size), and by at most 0.03."], "outcome": "The top is a saddle that was converged on DFT's forces, with a negative curvature along its mode. DFT relaxations from its two sides gave the structures before and after it. Those could stop at 0.05 eV/Å, so either may be a shelf and no true minimum.", "top_above_the_reactants_eV": {"rev-vdW-DF2": 1.12, "r²SCAN+rVV10": 1.13, "optB88-vdW": 1.19, "RPBE": 1.33, "range": "0.21 eV, 18% of their mean size (0.07 eV without RPBE)"}, "top_above_the_free_molecule_eV": {"rev-vdW-DF2": 0.05, "r²SCAN+rVV10": -0.04, "optB88-vdW": 0.09, "RPBE": 0.94, "range": "0.98 eV, 350% of their mean size (0.13 eV without RPBE)", "signs": "differ"}, "reaction_energy_eV": {"rev-vdW-DF2": -0.05, "r²SCAN+rVV10": -0.14, "optB88-vdW": 0.0, "RPBE": 0.18, "range": "0.32 eV, of values near zero (0.14 eV without RPBE)", "signs": "differ, but only by RPBE's"}, "rates": {"about": "By transition-state theory, at kT/h over the highest in free energy of the top and the two sides, with no tunnelling, diffusion or count of equivalent paths. Where two fragments meet, a constant is per site, and is to be multiplied by both coverages. The adsorbate's atoms vibrate harmonically on a rigid slab, with imaginary modes and those under 50 cm⁻¹ raised to that, which understates the entropy of what is loosely bound.", "°C": [200, 300, 400], "forward": {"rev-vdW-DF2_zero_point_change_to_the_top_eV": -0.21, "rev-vdW-DF2_prefactor_over_the_top_at_300_°C_per_s": "5.5e+12", "log10_rate_constant_per_s": {"rev-vdW-DF2": [3.0, 4.7, 6.0], "r²SCAN+rVV10": [2.9, 4.7, 5.9], "optB88-vdW": [2.3, 4.1, 5.5], "RPBE": [0.7, 2.9, 4.4], "range": [2.3, 1.8, 1.6], "range_without_RPBE": [0.7, 0.6, 0.5]}}, "backward": {"rev-vdW-DF2_zero_point_change_to_the_top_eV": -0.03, "rev-vdW-DF2_prefactor_over_the_top_at_300_°C_per_s": "2.5e+13", "log10_rate_constant_per_s": {"rev-vdW-DF2": [1.3, 3.4, 5.0], "r²SCAN+rVV10": [0.2, 2.5, 4.2], "optB88-vdW": [1.0, 3.2, 4.8], "RPBE": [1.4, 3.6, 5.1], "range": [1.2, 1.1, 0.9], "range_without_RPBE": [1.1, 0.9, 0.8]}}, "from_the_gas": {"about": "Of an ideal gas that is trapped at every collision, and then either leaves or takes this step, on 15 sites a nm².", "collisions_per_site_and_s_at_10_Pa": [14000.0, 13000.0, 12000.0], "log10_chance_per_collision": {"rev-vdW-DF2": [-3.1, -3.1, -3.1], "r²SCAN+rVV10": [-2.2, -2.3, -2.4], "optB88-vdW": [-3.6, -3.5, -3.4], "RPBE": [-12.6, -11.0, -9.8], "range": [10.4, 8.7, 7.4], "range_without_RPBE": [1.4, 1.2, 1.0]}}}, "in_rev-vdW-DF2": {"apart": {"CH3NH2*": "N to 1 Co", "CH3NH*": "N to 2 Co", "H*": "H to 3 Co"}, "along_the_path": {"before": {"eV_against_the_top_on_the_structures_mesh": -1.08, "parting_N5–H6_Å": 1.03, "bonded": "N to 1 Co"}, "top": {"eV_against_the_top_on_the_structures_mesh": 0.0, "parting_N5–H6_Å": 1.46, "bonded": "N to 2 Co; H to 1 Co"}, "after": {"eV_against_the_top_on_the_structures_mesh": -1.12, "parting_N5–H6_Å": 2.79, "bonded": "N to 2 Co; H to 3 Co"}}, "at_the_top": {"bonds_to_the_slab_Å": {"N5–Co(s)": [2.06, 2.06], "H6–Co(s)": [1.57]}, "own_bonds_Å": {"C1–H2": 1.1, "C1–H3": 1.1, "C1–H4": 1.1, "C1–N5": 1.48, "N5–H7": 1.03}, "bader_charge_e": -0.2, "bader_charges_e": {"C1": 0.3, "H2": 0.02, "H3": 0.02, "H4": 0.03, "N5": -0.98, "H6": 0.06, "H7": 0.36}, "work_function_eV": {"clean": 5.21, "with_it": 4.3}, "d_band_centre_of_the_bonded_atoms_when_clean_eV": -1.39, "moment_of_the_cell_μB": {"clean": 106.89, "with_it": 106.18}, "largest_move_of_a_slab_atom_Å": 0.13, "wavenumbers_cm-1": "1153i 79 109 148 181 239 375 448 928 972 1065 1081 1326 1387 1415 1435 1685 2911 2977 3003 3294", "structure_Å": "C1 0.00 0.00 2.82; H2 0.79 -0.23 3.55; H3 0.21 0.99 2.38; H4 -0.97 0.05 3.33; N5 -0.06 -1.03 1.75; H6 1.28 -1.55 1.50; H7 -0.31 -1.92 2.19; Co(s) -1.32 -0.90 0.12; Co(s) 1.12 -0.91 0.08"}}, "notes": ["No barrier was sought between the gas and its adsorbed state."], "run_times": ["a search for a fragment's poses with the learned potential PET-MAD (71 atoms): 195 s on 16 vCPUs (AMD EPYC).", "a search for a step's saddles with the learned potential PET-MAD (71 atoms): 828 s on 16 vCPUs (AMD EPYC).", "rev-vdW-DF2 search for a saddle and its ends in our DFT code, with the learned potential PET-MAD choosing the steps (71 atoms): 1,850 s on 16 vCPUs (AMD EPYC).", "rev-vdW-DF2 relaxation of a slab in our DFT code (64 atoms): 82 s on 16 vCPUs (Intel Xeon).", "rev-vdW-DF2 single point on a slab in our DFT code, with a search for lower electronic states, 3 runs (64 to 71 atoms): 138 to 326 s each on 16 vCPUs (Intel Xeon).", "r²SCAN+rVV10 single point on a slab in our DFT code, with a search for lower electronic states, 2 runs (64 to 71 atoms): 241 to 440 s each on 16 vCPUs (AMD EPYC, Intel Xeon).", "optB88-vdW single point on a slab in our DFT code, with a search for lower electronic states, 2 runs (64 to 71 atoms): 155 to 277 s each on 16 vCPUs (AMD EPYC, Intel Xeon).", "RPBE single point on a slab in our DFT code, with a search for lower electronic states, 2 runs (64 to 71 atoms): 124 to 234 s each on 16 vCPUs (AMD EPYC, Intel Xeon).", "searches for saddles and their ends with a learned potential, and not DFT (71 atoms): 15 s on one shared H100.", "rev-vdW-DF2 force constants of an adsorbate by finite differences in our DFT code, 2 runs (71 atoms): 322 to 637 s each on 16 vCPUs (AMD EPYC, Intel Xeon)."]}